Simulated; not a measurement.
{"formula": "BiZrNbO6", "space_group": "P-31c", "property": "large polarons", "method": {"name": "r²SCAN, by Fröhlich's model and Feynman's solution of it, from the band masses, the Born charges and the vibrations at Γ", "program": "dft", "known_error": "In our tests on six simple semiconductors and halides, the electrons' coupling lay within 20% of the value that follows from measurements in five (listed by Devreese, arXiv:cond-mat/0004497) and was half of it in CuCl (whose measured phonon we took from memory), and holes, edges of d or f bands and compounds of Pb, Bi or Po weren't tested."}, "notes": ["The values leave out spin–orbit coupling.", "The remaining notes are on the crystal's structure and ground state.", "With spin–orbit coupling a gap in r²SCAN is usually too narrow, so it needn't be nearer the real one than the gap without."], "values": {"electron_frohlich_coupling": null, "electron_polaron_binding_meV": null, "electron_polaron_mass_m_e": null, "hole_frohlich_coupling": null, "hole_polaron_binding_meV": null, "hole_polaron_mass_m_e": null, "mean_longitudinal_polar_phonon_meV": null}, "structure": {"cell": {"a": 5.42, "c": 9.764}, "sites": [["Bi", "2b", 0, 0, 0], ["Zr", "2c", "1/3", "2/3", 0.25], ["Nb", "2d", "2/3", "1/3", 0.25], ["O", "12i", 0.0141, 0.3699, 0.6389]], "relaxed_in": "r²SCAN", "starting_structure": "a calculated one from the Alexandria database"}, "ground_state": {"method": "r²SCAN", "program": "dft", "energy_above_hull_meV_per_atom": 77, "magnetic_order": "none"}, "notes_on_the_results": {"notes": ["A vibration at Γ is imaginary, at 49i cm⁻¹, so the crystal would distort. That vibration's kinetic energy is 49% Zr, 22% O, 19% Bi and 11% Nb. The model can't be solved with that vibration. ε∞, which doesn't depend on the vibrations, is 5.59.", "The remaining notes are on the crystal's structure and ground state.", "Without spin–orbit coupling, a wide gap in r²SCAN of an oxide of Bi is typically within about 10% of the measured edge of absorption."]}, "run_times": {"this_property": ["r²SCAN DFPT Γ-point phonons, permittivity and Born charges with their ground state (18 atoms, 75 k-points, further k-points of its own for the field's response): 95 s on 16 vCPUs (Intel Xeon).", "r²SCAN single point with band energies, 2 runs (18 atoms, 48 k-points): 6 s (bands at 98 k-points) and 15 s (bands at 56 k-points) on 16 vCPUs.", "Together these used 31 vCPU-minutes."]}}